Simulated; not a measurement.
{"formula": "LiCdBO3", "space_group": "P-6", "property": "effective masses", "method": {"name": "r²SCAN without spin–orbit coupling or phonons, as the bare bands' conductivity masses, averaged over each edge's carriers at 300 K", "program": "The DFT code and BoltzTraP2 26.3.1", "known_error": "In our tests against HSE06 with spin–orbit coupling, r²SCAN's mean masses were 8% off for the electrons of 12 semiconductors and 13% off for the holes of nine, which were mostly too light."}, "notes": ["A carrier's mass is the harmonic mean over directions.", "The distance to the next band is the least at one k-point, among the states within 0.1 eV of the edge.", "The remaining notes are on the crystal's structure and ground state.", "The gap in r²SCAN is typically 20 to 30% too narrow, by our tests."], "values": {"electron_mass_mₑ": 0.5, "electron_masses_by_direction_mₑ": {"in the ab plane": 0.55, "along c": 0.42}, "electron_density_of_states_mass_mₑ": 0.49, "effective_density_of_conduction_states_at_300_K_per_cm3": 8.7e+18, "conduction_bottom_at": "Γ", "distance_to_the_next_conduction_band_eV": 2.14, "hole_mass_mₑ": 2.2, "hole_masses_by_direction_mₑ": {"in the ab plane": 2.0, "along c": 2.6}, "hole_density_of_states_mass_mₑ": 2.1, "effective_density_of_valence_states_at_300_K_per_cm3": 7.7e+19, "valence_top_at": "A", "distance_to_the_next_valence_band_eV": 0.41}, "structure": {"cell": {"a": 8.312, "c": 3.255}, "sites": [["Li", "3j", 0.3832, 0.0413, 0], ["Cd", "3k", 0.0302, 0.7027, 0.5], ["B", "1a", 0, 0, 0], ["B", "1c", "1/3", "2/3", 0], ["B", "1f", "2/3", "1/3", 0.5], ["O", "3j", 0.1915, 0.1055, 0], ["O", "3j", 0.2276, 0.4755, 0], ["O", "3k", 0.5402, 0.1446, 0.5]], "relaxed_in": "r²SCAN", "starting_structure": "a measured one from the Crystallography Open Database"}, "ground_state": {"method": "r²SCAN", "program": "dft", "energy_above_hull_meV_per_atom": 0, "magnetic_order": "none"}, "run_times": {"this_property": ["r²SCAN single point with band energies, 2 runs (18 atoms, 63 k-points): 15 s (bands at 35 k-points) and 17 s (bands at 49 k-points) on 4 vCPUs (AMD EPYC).", "r²SCAN single point with band energies, 3 runs (18 atoms, 63 k-points): from 16 s (bands at 146 k-points) to 21 s (bands at 320 k-points) on 16 vCPUs (AMD EPYC), summing to 56 s.", "BoltzTraP2, band interpolation and Boltzmann transport (18 atoms, 4 bands, 190 irreducible k-points): 7 s on 4 vCPUs (AMD EPYC).", "Together these used 18 vCPU-minutes."]}}